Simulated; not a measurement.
{"formula": "Nb2PtBe2", "space_group": "P4/mbm", "property": "orbital make-up of the electronic states", "method": {"name": "r²SCAN, with Löwdin's projections of the states", "program": "our DFT code", "known_error": "In our tests on 61 crystals, our DFT code and VASP agreed within 0.05 eV on a centre and 1 point on a share nine times in ten, but another choice of orbitals often changes a share by 10 to 60% of itself, and typically moves a centre by 0.1 eV, or by 0.3 for an early metal's d and 0.7 for a metal's p."}, "notes": ["Our DFT code projects the states on free atoms' orbitals, made orthogonal by Löwdin's method, and our own script averages over energy, so counts and shares are approximate.", "A shell's centre is the mean energy of the middle 80% of its filled states, over all its element's atoms, and its marks are the means around their 10% and 90% points. Its count includes its share of the bonds, so a formally empty shell has one too.", "Energies are from the Fermi level, and states are counted down to −12 eV, or −17 for Nb 4d. A shell may have gaps between its marks, so its centre is a mean and needn't be a level. Weight in a distant band can pull a mark far out, and the centre too.", "Densities of states are of both spins, and are converged to about 5%, except beside narrow peaks and in dips. Those at the Fermi level are averaged over about 0.1 eV, so beside a steep edge they take in its tail.", "The rest of the states lies in shells that aren't named, such as most elements' outer s, or in no orbital, as between the atoms. Most metals' empty p shells aren't projected on, so their neighbours' counts and shares take in part of that weight.", "These states are calculated without spin–orbit coupling, which would split Pt 5d."], "structure": {"cell": {"a": 6.024, "c": 3.681}, "sites": [["Nb", "4g", 0.1704, 0.6704, 0], ["Pt", "2b", 0, 0, 0.5], ["Be", "4h", 0.3719, 0.8719, 0.5]], "relaxed_in": "r²SCAN", "starting_structure": "a calculated one from the Open Quantum Materials Database"}, "values": {"filled_shells": {"Nb 4d": {"electrons_per_atom": 4.1, "centre_eV": -2.31, "lower_mark_eV": -5.3, "upper_mark_eV": -0.5}, "Pt 5d": {"electrons_per_atom": 8.6, "centre_eV": -4.2, "lower_mark_eV": -5.5, "upper_mark_eV": -2.1}}, "states_at_the_fermi_level_per_eV_per_atom": 0.44, "mean_states_per_eV_per_atom_in_ranges_from_the_fermi_level": {"−1.5 to 0 eV": 0.71, "−0.3 to 0 eV": 0.56, "0 to 0.3 eV": 0.33, "0 to 1.5 eV": 0.51}, "shares_at_the_fermi_level_percent": {"Nb 4d": 68, "Pt 5d": 13, "the rest": 19}, "states_at_the_fermi_level_per_eV_per_atom_of_its_element": {"Nb 4d": 0.75, "Pt 5d": 0.28}}, "ground_state": {"method": "r²SCAN", "program": "our DFT code", "energy_above_hull_meV_per_atom": 0, "magnetic_order": "none"}, "notes_on_the_results": {"notes": ["Within 1.5 eV of the Fermi level the density of states, per eV and atom and averaged over about 0.1 eV, is highest (1.04) at −1.25 eV. It stays above half of that from −2.73 to −0.48 eV, which reaches beyond those 1.5 eV. Within 1.5 eV of the Fermi level it is lowest (0.33) at +0.15 eV."]}, "run_times": {"this_property": ["Our DFT code, r²SCAN single point with density of states (10 atoms, 360 k-points, 2,178-point k-mesh for the density of states): 19 s on 16 vCPUs (Intel Xeon)."]}}